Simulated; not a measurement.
{"formula": "SrBi6O4(PO4)4", "space_group": "P-1", "property": "doping limits", "method": {"name": "r²SCAN supercells of the charged native defects, at one k-point, corrected for their size, and set against HSE06's band edges", "program": "VASP 6.6.1, with our DFT code for the band edges and the permittivity, and pydefect 0.10.1 for the correction", "known_error": "Where two crystals' limits differed by 0.75 eV or more, the one with the lower value had reached the higher measured carrier density in 26 of 26 p-type pairs, mostly against three oxides, and 36 of 47 n-type ones, and in wide gaps the limits can be too hopeful by 0.7 eV or more."}, "notes": ["The limits are from vacancies of Sr, Bi, P and O; the vacancy of a whole PO₄ ion; interstitial Sr, Bi, P and O; the antisites O on Sr, O on Bi, O on P, Sr on O, Bi on O, Bi on Sr, P on O, P on Sr, P on Bi and Sr on Bi. Of the sites of O, only three were calculated. Net charges are in brackets, with any spin. With its electrons paired, each is taken at its usual charges, or, if it has none, at growing charges of both signs, up to one that is too great for it, and beyond 4 only as far as its ions' full charges lead. Unpaired electrons are tried where one of those states has a level for them. A listed state needn't be the defect's stable one anywhere in the gap, and at a high charge may include carriers that the host traps beside it. No molecular ion was calculated as an interstitial. The supercell has 93 atoms, and its images lie 10.1 Å apart. There, at one mean-value k-point, away from Γ, VASP relaxed 222 defect structures with PBEsol, and then, with r²SCAN, each defect's best at each charge that it held. A relaxation stops, often at its first step in the second functional, once it is predicted to gain under 4 meV more in the first or 8 meV in the second, and that gain is counted. One that runs out of steps may have up to 50 meV left. The size correction (after Kumagai and Oba) uses a static permittivity of 17 to 58 by axis.", "A limit is the Fermi level at which the first of these native defects costs nothing, and says nothing of whether a dopant dissolves or is shallow.", "The remaining notes are on the crystal's structure and ground state.", "With spin–orbit coupling a gap in r²SCAN is usually too narrow, so it needn't be nearer the real one than the gap without."], "caution": "Some of these results are doubtful; see the notes after them.", "values": {"host_band_gap_eV": 4.93, "p_type_limit_above_valence_band_eV": 1.86, "n_type_limit_below_conduction_band_eV": 1.45, "growth_for_these_limits": "the best for each doping"}, "structure": {"cell": {"a": 6.979, "b": 7.625, "c": 9.215, "alpha": 107.25, "beta": 93.22, "gamma": 112.18}, "sites": [["Sr", "1a", 0, 0, 0], ["Bi", "2i", 0.1941, 0.6954, 0.6731], ["Bi", "2i", 0.3322, 0.1262, 0.5102], ["Bi", "2i", 0.4352, 0.7892, 0.0837], ["P", "2i", 0.0475, 0.2684, 0.7581], ["P", "2i", 0.3456, 0.3982, 0.2576], ["O", "2i", 0.0477, 0.7891, 0.4142], ["O", "2i", 0.1228, 0.8269, 0.1556], ["O", "2i", 0.1288, 0.261, 0.2782], ["O", "2i", 0.1493, 0.5005, 0.8333], ["O", "2i", 0.2123, 0.1779, 0.76], ["O", "2i", 0.3226, 0.9057, 0.9011], ["O", "2i", 0.353, 0.3261, 0.0844], ["O", "2i", 0.3737, 0.6196, 0.314], ["O", "2i", 0.4449, 0.9702, 0.6343], ["O", "2i", 0.4805, 0.6218, 0.6457]], "relaxed_in": "r²SCAN", "starting_structure": "a measured one from the Crystallography Open Database"}, "ground_state": {"method": "r²SCAN", "program": "our DFT code", "energy_above_hull_meV_per_atom": 0, "magnetic_order": "none"}, "notes_on_the_results": {"notes": ["Aligned by the mean electrostatic potential, HSE06's valence-band top lies 0.61 eV below r²SCAN's, and its conduction-band bottom 0.21 eV above r²SCAN's, whose gap is 4.11 eV with the supercell's settings. These values leave out spin–orbit coupling, which narrows the ground state's gap by 0.55 eV. The chemical potentials are bounded by the crystal's competing phases, calculated in our DFT code with r²SCAN at 0 K, and by O₂ at 1000 K and 1 bar, with free energies from CODATA and the NIST-JANAF tables. Any lower form of its own formula is ignored.", "p-type limit: 1.86 eV, counted from the valence-band top into the gap. With the Fermi level there, Bi on Sr (+) costs nothing. This is in the growth that favours p-type doping most, with chemical potentials, counted from the elements at 0 K, of −6.17 eV for Sr, −1.58 eV for Bi, −6.89 eV for P and −1.10 eV for O, in equilibrium with O₂ gas at 1000 K and 1 bar, solid Sr₃(PO₄)₂ from the Materials Project and solid Bi₂₄O₃₃(PO₄)₂ (structure by analogy). The limit depends on how stable solid Bi₂₄O₃₃(PO₄)₂ really is, for which only a predicted structure was used.", "In that growth, with the Fermi level at the valence-band top, the formation energies, in the order in which the donors would pin it, are −1.86 eV for Bi on Sr (+), −4.97 eV for the PO₄ vacancy (3+), −2.54 eV for the O vacancy (2+), −5.33 eV for interstitial P (5+), −5.32 eV for Bi on O (5+), −3.04 eV for interstitial Bi (3+), −3.72 eV for Sr on O (4+), −1.72 eV for interstitial Sr (2+), −1.53 eV for the PO₄ vacancy (2+, spin 1/2), −3.02 eV for Bi on O (4+, spin 1/2), −1.70 eV for Bi on O (3+), −2.51 eV for interstitial Bi (5+), −1.59 eV for interstitial P (4+, spin 1/2), −2.22 eV for P on O (6+, spin 1/2), −1.28 eV for interstitial Bi (4+, spin 1/2), −1.23 eV for P on O (5+), −0.69 eV for Sr on O (3+, spin 1/2), −0.52 eV for P on O (4+, spin 1/2), −0.09 eV for P on Sr (3+), 0.01 eV for P on Bi (2+), 0.05 eV for interstitial Bi (2+, spin 1/2), 0.20 eV for the O vacancy (+, spin 1/2), 1.18 eV for Bi on O (2+, spin 1/2), 1.58 eV for Sr on O (2+), 3.36 eV for P on O (3+), 3.59 eV for O on Bi (3+, spin 1), 4.19 eV for O on P (3+), 3.33 eV for P on Sr (2+, spin 1/2), 4.87 eV for O on P (2+, spin 1/2), 5.83 eV for P on O (2+, spin 1/2), 4.20 eV for Bi on O (+), 5.29 eV for Sr on O (+, spin 1/2), 5.48 eV for O on Bi (+, spin 1), 6.37 eV for O on P (+) and 8.51 eV for P on O (+). Where a defect costs more at a greater charge, by these energies it never takes that charge with the Fermi level in the gap. For P on O (7+) there is only a rough estimate from PBEsol, by which it would pin the Fermi level later. Bi on Sr (+) has 8 O at 2.38 to 2.88 Å, where Sr had 8 O at 2.52 to 2.74 Å.", "n-type limit: 1.45 eV, counted from the conduction-band bottom into the gap. With the Fermi level there, the Sr vacancy (2−) and Sr on Bi (−) cost nothing. This is in the growth that favours n-type doping most, with chemical potentials, counted from the elements at 0 K, of −5.64 eV for Sr, 0.00 eV for Bi, −3.10 eV for P and −2.36 eV for O, in equilibrium with elemental Bi and solid BiPO₄ from the Materials Project.", "In that growth, with the Fermi level at the conduction-band bottom, the formation energies, in the order in which the acceptors would pin it, are −2.91 eV for the Sr vacancy (2−), −1.45 eV for Sr on Bi (−), −3.99 eV for the Bi vacancy (3−), −5.67 eV for the P vacancy (5−), −1.46 eV for interstitial O (2−), −2.46 eV for the P vacancy (4−, spin 1/2), −2.56 eV for O on Bi (5−), −2.15 eV for O on P (5−), −1.07 eV for O on Bi (4−, spin 1/2), 0.05 eV for O on Bi (3−), 0.46 eV for O on P (4−, spin 1/2), 0.60 eV for the Bi vacancy (2−, spin 1/2), 1.40 eV for O on Sr (2−), 2.95 eV for O on P (3−), 3.19 eV for Bi on O (3−), 3.27 eV for P on O (3−), 2.98 eV for O on Bi (2−, spin 1/2), 1.70 eV for interstitial O (−, spin 1/2), 1.91 eV for the Sr vacancy (−, spin 1/2), 4.07 eV for P on O (2−, spin 1/2), 4.14 eV for Bi on O (2−, spin 1/2), 5.46 eV for O on P (2−, spin 1/2), 3.61 eV for Bi on O (−), 4.12 eV for P on O (−), 4.77 eV for O on Sr (−, spin 1/2), 5.69 eV for O on Bi (−) and 9.20 eV for O on P (−). Where a defect costs more at a greater charge, by these energies it never takes that charge with the Fermi level in the gap. For O on P (7−) and Sr on O (2−) there is only a rough estimate from PBEsol, by which each would pin the Fermi level later. Around the Sr vacancy (2−), its 8 nearest O (at first 2.52 to 2.74 Å away) move about 0.1 Å outwards.", "HSE06 often falls short in a gap this wide. DD-RSH-CAM, a hybrid whose exact exchange follows the crystal's screening in r²SCAN, puts the band edges 6.0 eV apart, by our DFT code and without spin–orbit coupling. In oxides that is often 0.5 eV or more too wide. With its edges in place of HSE06's, the same defects would give a p-type limit of 2.62 eV and an n-type limit of 1.81 eV. In our tests on four oxides and nitrides, published n-type limits lay within about 0.2 eV of DD-RSH-CAM's, and three p-type ones between the two hybrids'.", "O on Sr (2+), O on Sr (+), O on Bi (2+), Bi on Sr (3+) and Bi on Sr (2+) are left out, since each doesn't hold that charge here, and takes electrons from the valence band or from distant atoms. O on Sr (4−), O on Sr (3−), Sr on O (4−) and Sr on O (3−) are left out, since each doesn't hold that charge here, and gives electrons to the conduction band or to distant atoms. Whether a defect holds a charge was tested only in PBEsol or r²SCAN, so a state that is left out might be held with the Fermi level between r²SCAN's band edge and HSE06's. One of the runs for each of O on Sr (4−) and O on Bi (5−) gave no usable energy, so a cheaper form may have been missed. A hole or an electron in a wide orbital that is made of a band's own states is taken to move with that band's edge from r²SCAN to HSE06. The formation energies above include that change, which is 0.61 eV for interstitial Bi (4+, spin 1/2), 0.61 eV for the Sr vacancy (−, spin 1/2) and 0.61 eV for the Bi vacancy (2−, spin 1/2).", "The remaining notes are on the crystal's structure and ground state.", "Without spin–orbit coupling, a wide gap in r²SCAN of an oxide of Bi is typically within about 10% of the measured edge of absorption."]}, "run_times": {"this_property": ["Our DFT code, r²SCAN single point (31 atoms, 24 k-points): 7 s on 16 vCPUs (AMD EPYC).", "Our DFT code, HSE06 single point with band energies (31 atoms, 18 k-points, bands at 4 k-points): 3.6 min on 16 vCPUs (AMD EPYC).", "Our DFT code, r²SCAN single point with band energies (31 atoms, 60 k-points, bands at 4 k-points): 19 s on 16 vCPUs (AMD EPYC).", "Our DFT code, r²SCAN DFPT Γ-point phonons, permittivity and Born charges with their ground state (31 atoms, 24 k-points, further k-points of its own for the field's response): 2.0 min on 16 vCPUs (AMD EPYC).", "pydefect, finite-size charge corrections, 283 runs: 2 to 5 s each on 4 vCPUs (AMD EPYC), summing to 16 min.", "Our DFT code, r²SCAN DFPT permittivity and Born charges with their ground state (31 atoms, 24 k-points, further k-points of its own for the field's response): 35 s on 16 vCPUs (AMD EPYC).", "Our DFT code, RPA@r²SCAN dielectric matrix at one q-point with its ground state (31 atoms, 2 k-points, 1,776 empty bands, 150 eV screening cutoff): 73 s on 16 vCPUs (AMD EPYC).", "Our DFT code, DD-RSH-CAM single point (31 atoms, 18 k-points): 2.6 min on 16 vCPUs (AMD EPYC).", "Our DFT code, DD-RSH-CAM's screened stand-in single point with band energies (31 atoms, 18 k-points, bands at 4 k-points): 3.8 min on 16 vCPUs (AMD EPYC).", "Its runs, timed or not, include those on the perfect crystal, and any on an element, but not those behind its hull of competing phases."]}}